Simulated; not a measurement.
{"formula": "AgCrTiS4", "space_group": "I2_12_12_1", "property": "vacancy", "of": {"defect": "Ag vacancy", "charge": 0}, "method": {"name": "r²SCAN supercell, relaxed in a fixed cell", "program": "dft", "known_error": "In 25 pure metals the vacancy's energy was 0.3 eV from the measured one on average and up to 1.1 eV off, and five vacancies other than O's in compounds with a gap were 0.2 to 1.1 eV too low; no alloy or metallic compound was checked, and of magnetic compounds only two oxides, whose O vacancies were 0.3 and 0.9 eV too high."}, "notes": ["It is in an antiferromagnetic supercell of 84 atoms that repeats every 10.3 Å.", "In the compound the chemical potential of Ag is at most its element's, and wherever it is lower, the vacancy costs less by as much.", "This functional tends to spread holes that may really be localised, with a distortion and a deep level, and no starting structure was made to localise a single one.", "Only the neutral defect was calculated, though in a crystal with a gap a charged one may cost less.", "The remaining notes are on the crystal's structure and ground state.", "r²SCAN can choose the wrong magnetic order, or give one to a crystal that really has none."], "caution": "The crystal's structure or ground state is in some doubt; see the notes after the results.", "values": {"formation_energy_with_its_atom_put_in_its_element_eV": 0.64, "the_same_with_no_atom_moved_eV": 0.93, "element_as": "fcc Ag (space group Fm-3m)", "change_of_net_moment_muB": null}, "structure": {"cell": {"a": 7.219, "b": 7.321, "c": 10.19}, "sites": [["Ag", "4c", 0, 0.25, 0.1274], ["Cr", "4a", 0.4984, 0, 0.25], ["Ti", "4b", 0.25, 0.7665, 0], ["S", "8d", 0.0031, 0.4764, 0.5114], ["S", "8d", 0.2201, 0.2516, 0.7376]], "relaxed_in": "r²SCAN", "starting_structure": "a calculated one from the Materials Project"}, "ground_state": {"method": "r²SCAN", "program": "dft", "energy_above_hull_meV_per_atom": 4, "magnetic_order": "antiferromagnetic"}, "notes_on_the_results": {"notes": ["Relaxing moves the nearest atoms: 4 S by 0.13 Å inwards.", "It has no net moment in this cell, where both spins share an odd number of electrons equally, though a lone vacancy would have at least one unpaired. The crystal's gap in r²SCAN is 0.19 eV, and the vacancy leaves 1.0 holes in the valence band or near it. Electrons or holes crowd the band of so small a cell, and an estimate of that, 0.17 eV, has been taken off the energy. Even so, the vacancy's energy can lie 0.5 eV from a lone one's.", "A learned potential (PET-OMat) gave DFT its first guess. It also pushed the atoms around this vacancy to look for other minima, and the lowest that it reached in that way led DFT to a higher form. Also relaxed: the same site from a pushed guess, 0.49 eV higher (its largest move is Ag's 2.22 Å and its shortest new contact is Ag–S at 2.64 Å).", "The remaining notes are on the crystal's structure and ground state.", "Calculated moments can open a gap as narrow as this crystal's in one that is really a metal, as r²SCAN's do in TaSe₂, though a real gap may also be wider."]}, "run_times": {"this_property": ["The learned potential PET-OMat, relaxations of a supercell with a vacancy (83 atoms, 1 defect position): 2.6 min on 16 vCPUs (AMD EPYC).", "r²SCAN relaxation in a fixed cell, 3 runs (8 k-points, spin-polarised): from 97 s (84 atoms, 7 steps) to 3.2 min (83 atoms, 6 steps) on 16 vCPUs, summing to 6.8 min.", "r²SCAN single point, 5 runs (spin-polarised): from 65 s (83 atoms, 8 k-points) to 4.2 min (83 atoms, 36 k-points) on 16 vCPUs (Intel Xeon), summing to 9.9 min.", "r²SCAN single point (28 atoms, 24 k-points, spin-polarised): 36 s on 4 vCPUs (AMD EPYC).", "Together these used 5.2 vCPU-hours.", "Its runs, timed or not, include those on the perfect crystal, but not any shared ones behind its element's energy."]}}